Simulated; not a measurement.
{"formula": "Ag2SnTe2", "space_group": "Pm", "property": "effective masses", "method": {"name": "r²SCAN+rVV10 without spin–orbit coupling or phonons, as the bare bands' conductivity masses, averaged over each edge's carriers at 300 K", "program": "The DFT code and BoltzTraP2 26.3.1", "known_error": "In our tests against HSE06 with spin–orbit coupling, r²SCAN's mean masses were 8% off for the electrons of 12 semiconductors and 13% off for the holes of nine, which were mostly too light."}, "notes": ["A carrier's mass is the harmonic mean over directions.", "The distance to the next band is the least at one k-point, among the states within 0.1 eV of the edge.", "Spin–orbit coupling on its heavy atoms can change the masses markedly.", "Coordinates of k are in the reciprocal axes of the conventional cell.", "The remaining notes are on the crystal's structure and ground state.", "The ground state's two gaps alone don't show whether spin–orbit coupling has inverted the bands.", "r²SCAN+rVV10 puts Cu's and Ag's filled d levels too high, so such a compound's gap is typically 0.6 to 1.1 eV too narrow, and can close.", "With spin–orbit coupling a gap in r²SCAN+rVV10 is usually too narrow, unless the bands are inverted, so it needn't be nearer the real one than the gap without."], "values": {"electron_mass_mₑ": 0.27, "electron_masses_by_direction_mₑ": {"at 22° from [10−1]": 0.21, "along b": 0.31, "at 9° from [101]": 0.34}, "electron_density_of_states_mass_mₑ": 0.79, "effective_density_of_conduction_states_at_300_K_per_cm3": 1.8e+19, "conduction_bottom_at": "near k = (0.33, 0, −0.17)", "distance_to_the_next_conduction_band_eV": 1.29, "hole_mass_mₑ": 0.34, "hole_masses_by_direction_mₑ": {"along a": 0.25, "along b": 0.32, "normal to the ab plane": 0.58}, "hole_density_of_states_mass_mₑ": 1.4, "effective_density_of_valence_states_at_300_K_per_cm3": 4.1e+19, "valence_top_at": "near k = (0.25, 0.09, −0.14)", "distance_to_the_next_valence_band_eV": 0.04}, "structure": {"cell": {"a": 4.322, "b": 4.471, "c": 7.484, "beta": 106.1}, "sites": [["Ag", "1a", 0, 0, 0], ["Ag", "1b", 0.4829, 0.5, 0.9657], ["Sn", "1a", 0.7437, 0, 0.4204], ["Te", "1a", 0.3459, 0, 0.7318], ["Te", "1b", 0.081, 0.5, 0.2558]], "relaxed_in": "r²SCAN+rVV10", "starting_structure": "a calculated one from the Alexandria database"}, "ground_state": {"method": "r²SCAN+rVV10", "program": "dft", "energy_above_hull_meV_per_atom": 91, "magnetic_order": "none"}, "run_times": {"this_property": ["r²SCAN+rVV10 single point with band energies, 2 runs (5 atoms, 168 k-points): 11 s (bands at 2 k-points) and 16 s (bands at 123 k-points) on 4 vCPUs (AMD EPYC).", "r²SCAN+rVV10 single point with band energies, 4 runs (5 atoms, 168 k-points): from 10 s (bands at 286 k-points) to 17 s (bands at 320 k-points) on 16 vCPUs (AMD EPYC), summing to 50 s.", "BoltzTraP2, band interpolation and Boltzmann transport (5 atoms, 3 bands, 618 irreducible k-points): 11 s on 4 vCPUs (AMD EPYC).", "Together these used 16 vCPU-minutes."]}}